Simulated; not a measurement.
{"formula": "Ba4AuSn", "space_group": "C2/c", "property": "Mössbauer parameters", "of": {"nucleus": "119Sn"}, "method": {"name": "r²SCAN", "program": "dft", "known_error": "These runs use the DFT code's usual PAW data, as the ground state did."}, "notes": ["The parameters are for atoms at rest. Velocities are for the γ ray of 23.87 keV. The splitting has the sign of eQVzz, for the excited level's tabulated quadrupole moment Q of −132 mb (Stone, IAEA, INDC(NDS)-0833, 2021).", "The hyperfine field rests on the calculated magnetic order, leaves out its orbital and dipolar parts, and isn't given as a value. At Sb in Pd₂MnSb it was 15% too large (Phys. Rev. C 13, OSTI 7362589).", "The isomer shift is against CaSnO₃ or SnO₂, from the density at the nucleus by a straight line that is fitted to the measured shifts of 27 sites. How well it ranks similar crystals hasn't been tested.", "Spin–orbit coupling is left out, which can move the gradients at and beside Au and Sn. In our tests it moved some heavy elements' by next to nothing, and Bi's in Bi₂Se₃ by over half.", "The gradients are those of the magnetic state, whose order, uneven filling of the orbitals or slight distortion can give a site a gradient or an asymmetry that the structure's symmetry forbids.", "The remaining notes are on the crystal's structure and ground state.", "r²SCAN can give a metal moments that are too large, or that the real one lacks, and can choose the wrong order."], "structure": {"cell": {"a": 10.817, "b": 15.715, "c": 7.913, "beta": 125.92}, "sites": [["Ba", "8f", 0.1218, 0.1824, 0.0911], ["Ba", "8f", 0.2094, 0.4454, 0.2808], ["Au", "4e", 0, -0.0008, 0.25], ["Sn", "4e", 0, 0.6324, 0.25]], "relaxed_in": "r²SCAN", "starting_structure": "a calculated one from the Alexandria database"}, "values": {"sites": {"Sn": {"isomer_shift_mm_per_s": 1.97, "quadrupole_splitting_mm_per_s": -0.63, "Vzz_1e21_V_per_m2": 7.59, "asymmetry": 0.22, "Vzz_axis": "at 60° to its shortest bond (to Ba)", "contact_hyperfine_field_T": null}}}, "ground_state": {"method": "r²SCAN", "program": "dft", "energy_above_hull_meV_per_atom": 76, "magnetic_order": "ferromagnetic"}, "notes_on_the_results": {"notes": ["At Sn the calculation gives a contact hyperfine field of +0.7 T, counted as positive along the crystal's net spin moment."]}, "run_times": {"this_property": ["r²SCAN single point with electric field gradients (12 atoms, 320 k-points, spin-polarised): 5.7 min on 16 vCPUs (Intel Xeon).", "r²SCAN single point with electric field gradients on a coarser k-mesh as a check (12 atoms, 168 k-points, spin-polarised): 2.1 min on 16 vCPUs (Intel Xeon).", "Together these used 2.1 vCPU-hours."]}}